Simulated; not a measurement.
{"formula": "Fe9Ga7O24", "space_group": "P1", "property": "band gap", "method": {"name": "HSE06, without phonons or spin–orbit coupling", "program": "dft", "known_error": "In our tests on 44 magnetic insulators of 3d metals, HSE06 missed the measured gap, mostly an edge of absorption, by 0.7 eV on average, and was usually too wide."}, "notes": ["Whether the gap is direct is judged in the zone of the magnetic cell, which is twice as large as the crystal's primitive cell and folds its bands.", "Excitations within a partly filled d shell can absorb light far below this gap.", "The remaining notes are on the crystal's structure and ground state.", "r²SCAN+U can choose the wrong magnetic order, or give one to a crystal that really has none."], "structure": {"cell": {"a": 5.088, "b": 8.759, "c": 9.428, "alpha": 90.1, "beta": 89.91, "gamma": 89.89}, "sites": [["Fe", "1a", 0, 0, 0], ["Fe", "1a", 0.0003, 0.3118, 0.7744], ["Fe", "1a", 0.0127, 0.6869, 0.7866], ["Fe", "1a", 0.3675, 0.6206, 0.2853], ["Fe", "1a", 0.3817, 0.3052, 0.4987], ["Fe", "1a", 0.5132, 0.1169, 0.7877], ["Fe", "1a", 0.867, 0.1857, 0.2849], ["Fe", "1a", 0.882, 0.5001, 0.5005], ["Fe", "1a", 0.8811, 0.8132, 0.2746], ["Ga", "1a", 0.017, 1, 0.5806], ["Ga", "1a", 0.3675, 0.3058, 0.0823], ["Ga", "1a", 0.381, 0.9931, 0.2734], ["Ga", "1a", 0.4992, 0.8003, 0.9983], ["Ga", "1a", 0.5019, 0.4925, 0.7747], ["Ga", "1a", 0.5151, 0.8055, 0.5822], ["Ga", "1a", 0.866, 0.5007, 0.0801], ["O", "1a", 0.0332, 0.6497, 0.3815], ["O", "1a", 0.0353, 0.3209, 0.4106], ["O", "1a", 0.0432, 0.9925, 0.3842], ["O", "1a", 0.1725, 0.4771, 0.6569], ["O", "1a", 0.1752, 0.8222, 0.6424], ["O", "1a", 0.1822, 0.1411, 0.1506], ["O", "1a", 0.2039, 0.4833, 0.1426], ["O", "1a", 0.2084, 0.1624, 0.6493], ["O", "1a", 0.2234, 0.8287, 0.156], ["O", "1a", 0.3432, 0.6507, 0.8822], ["O", "1a", 0.3489, 0.3132, 0.8854], ["O", "1a", 0.3455, 0.9781, 0.9118], ["O", "1a", 0.5366, 0.4844, 0.4086], ["O", "1a", 0.5348, 0.8151, 0.3854], ["O", "1a", 0.5373, 0.1531, 0.3807], ["O", "1a", 0.6676, 0.3311, 0.6566], ["O", "1a", 0.673, 0.6657, 0.1448], ["O", "1a", 0.6779, 0.983, 0.6425], ["O", "1a", 0.7069, 0.3239, 0.1421], ["O", "1a", 0.7016, 0.6414, 0.6512], ["O", "1a", 0.7154, 0.9809, 0.1592], ["O", "1a", 0.8412, 0.4935, 0.8839], ["O", "1a", 0.8408, 0.8226, 0.9127], ["O", "1a", 0.8463, 0.1495, 0.8824]], "relaxed_in": "r²SCAN+U (U = 2.5 eV on Fe)", "starting_structure": "a calculated one from the Materials Project"}, "values": {"band_gap_eV": 3.36, "gap_type": "direct", "least_direct_gap_eV": 3.36, "sizes_of_the_largest_moments_within_atomic_spheres_μB": {"Fe": 3.96, "O": 0.14}}, "ground_state": {"method": "r²SCAN+U", "program": "dft", "energy_above_hull_meV_per_atom": 18, "band_gap_eV": 2.36, "magnetic_order": "antiferromagnetic"}, "run_times": {"this_property": ["HSE06 single point with band energies (80 atoms, 4 k-points, bands at 2 k-points, spin-polarised): 2.4 min on 32 vCPUs (Intel Xeon)."]}}